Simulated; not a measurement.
{"material": "amorphous SiO₂/largely crystalline HfO₂ with an oxide layer of 50% Ga and 50% Sn", "family": "dipole layers between amorphous silica and largely crystalline hafnia", "design": {"dopant": "Sn", "codopant": "Ga", "share": 50}, "added_cations_1e14_per_cm2": {"Ga": 3.63, "Sn": 3.63}, "method": "Learned potentials made this structure. NEP89 quenched the two films, and PET-MAD relaxed them, and then, with every mass set to 25 u, melted the middle of the stack at 5000 K, held it at 3200 K for 4.5 ps, cooled it to 1400 K in 9 ps and then to 100 K, and relaxed it. r²SCAN at 500 eV (PAW, Γ point, dipole correction) then relaxed it for up to 12 steps, towards 0.12 eV/Å. Atoms tagged 0 stayed where the potentials put them, and those tagged 2 moved as one body. The undoped stacks' and crystalline oxides' values were calculated beforehand in the DFT code, with the same PAW files. A threshold shift is the vacuum step of a blank, which is the same stack with a layer of HfO₂, less this stack's.", "check_against_measurements": "This method missed its check: for six elements, differences between mean shifts were 0.32 V off, where 0.25 was allowed and predicting no change gives 0.44. That supports a large change's direction, and not its size. The other quantities are unchecked. No measured shift was compared for Ga. No measured shift was compared for Sn.", "limits": "There is no silicon channel, gate metal or fixed charge, and the layer was put at the interface by hand. The potentials have no explicit long-range electrostatics. PET-MAD's energies favour large dipoles more than r²SCAN's do, so it probably exaggerates differences between layers. The slab's free faces can set its gap. The melt's height is fixed by an assumed volume for each oxide, which the added thickness mostly repeats.", "note": "This is one small glass. Its step scatters from glass to glass by 0.6 to 1.2 V, depending on the layer, so only the mean of many is a prediction. A state's shares are as the DFT code divides it among the atoms, and another division would give other shares.", "zero_of_the_shifts": "The blank only adds HfO₂ to HfO₂, which should shift nothing, yet its vacuum step lies 0.26 ± 0.05 V from that of the stack with no layer, for an unknown cause. So the zero of these shifts is unsure by about that much, and those from the blank were mostly more negative than the measured ones.", "threshold_shift_of_all_cells_V": {"mean": 0.035, "standard_error": 0.071, "cells": 122, "mean_from_the_stack_with_no_layer": 0.296}, "r2SCAN": {"vacuum_step_hafnia_less_silica_eV": -2.174, "slab_gap_eV": 3.308, "highest_filled_state_shares": {"Si": 0.02, "O": 0.95, "Hf": 0.02, "Ga": 0.0, "Sn": 0.01}, "lowest_empty_state_shares": {"Si": 0.04, "O": 0.56, "Hf": 0.06, "Ga": 0.15, "Sn": 0.2}, "threshold_shift_V": 0.648, "largest_force_left_eV_per_angstrom": 0.099, "dopants": {"Ga": {"effective_coordination_number": 3.59, "oxygen_bond_angstrom": 1.836, "share_of_its_oxygens_on_Si": 0.38, "share_of_its_oxygens_on_Hf": 0.38}, "Sn": {"effective_coordination_number": 5.04, "oxygen_bond_angstrom": 2.021, "share_of_its_oxygens_on_Si": 0.56, "share_of_its_oxygens_on_Hf": 0.39}}, "Si_O_Si_bridges": 40, "oxygens_on_one_Si": 16, "O_O_bonds": 0}, "structure_from_the_learned_potentials": {"cell_angstrom": [10.5, 10.5, 29.0], "elements": "Si Si O O Si O Si O Si Si O O O O O O Si O O Si O O Si O O O O O Si O O O O Si O O Si Si O O Si O Si Si O O Si Si O O O O O O Si O O O O O O O Si O O Si O Si Si O O Si O O O Hf Hf O Hf Hf O Hf Hf O O O O O O Hf O O O O O O O O O Hf Hf O O O Hf Hf O O O Hf O O O O Hf O Hf O O Hf Hf O Hf Hf Hf Hf O O O O O Hf O Hf O O O O O Hf O O O Hf O Ga O Ga Ga O O O O O O O Ga O O O Sn O O Sn Sn Sn", "tags": "1010111100011110001000011011000000011001111000111010100111000110000100011122122211121221221112212221211211121222212111221211212111222211212111221111111111111111111111", "positions_angstrom": [[1.145, 5.951, 14.646], [3.743, 7.962, 6.163], [9.649, 9.685, 15.555], [6.683, 7.696, 8.058], [7.308, 5.838, 14.549], [0.989, 10.179, 8.822], [6.792, 10.046, 11.902], [2.714, 5.616, 9.203], [7.82, 4.75, 7.216], [2.595, 2.684, 7.492], [5.491, 1.182, 6.329], [0.61, 4.745, 13.69], [4.327, 8.093, 15.025], [1.638, 10.278, 15.798], [5.861, 10.086, 10.564], [7.615, 5.301, 8.734], [2.109, 6.927, 8.472], [10.08, 1.79, 8.329], [6.185, 6.663, 10.516], [6.416, 6.373, 8.942], [4.412, 10.348, 8.291], [3.906, 3.559, 7.811], [4.159, 0.345, 6.755], [6.926, 8.467, 12.243], [6.188, 0.277, 13.209], [9.396, 4.462, 7.052], [2.378, 3.201, 11.622], [4.181, 1.5, 10.506], [6.806, 7.455, 6.446], [1.114, 6.364, 7.34], [6.284, 1.548, 8.826], [2.072, 2.208, 8.928], [2.573, 7.153, 5.311], [4.028, 4.717, 8.932], [5.128, 5.672, 8.279], [8.775, 6.03, 17.13], [0.112, 8.84, 9.204], [6.64, 1.864, 7.26], [7.368, 5.939, 6.19], [2.553, 7.51, 18.055], [2.307, 1.211, 15.317], [0.286, 7.372, 14.785], [9.746, 10.493, 11.469], [9.496, 8.738, 6.518], [3.752, 9.564, 5.863], [1.523, 3.654, 6.819], [3.937, 2.91, 11.3], [0.776, 1.24, 9.268], [4.497, 4.085, 10.334], [0.493, 5.216, 5.123], [8.271, 4.562, 14.783], [6.892, 3.44, 6.983], [2.209, 2.3, 16.481], [9.544, 8.254, 8.079], [1.056, 6.641, 5.748], [1.247, 7.743, 9.538], [9.789, 9.166, 10.532], [0.171, 1.19, 10.785], [3.296, 7.754, 7.727], [2.926, 1.389, 6.602], [8.011, 1.134, 6.863], [10.295, 10.194, 12.916], [3.487, 7.676, 13.701], [10.473, 7.84, 5.566], [5.292, 7.533, 5.83], [9.605, 1.288, 6.835], [10.063, 10.273, 6.453], [5.16, 0.618, 9.548], [0.107, 3.94, 6.115], [7.954, 8.522, 5.976], [10.096, 2.412, 5.726], [6.055, 7.098, 12.078], [10.322, 8.131, 17.925], [3.784, 0.808, 14.847], [1.907, 4.007, 22.06], [8.626, 0.506, 23.442], [6.91, 2.253, 18.581], [4.625, 7.512, 21.867], [3.38, 0.508, 23.452], [6.04, 2.258, 22.341], [5.749, 5.71, 20.17], [1.617, 9.26, 18.46], [1.819, 2.17, 18.452], [9.877, 4.01, 21.856], [8.42, 2.264, 20.006], [9.876, 0.509, 21.86], [4.676, 2.262, 23.818], [5.65, 9.192, 20.167], [4.625, 0.512, 21.864], [0.793, 5.758, 22.342], [2.843, 3.901, 18.378], [6.132, 5.715, 15.807], [0.288, 3.861, 18.086], [9.874, 7.509, 21.857], [1.906, 7.51, 22.062], [8.225, 0.682, 18.01], [9.924, 2.261, 23.816], [7.484, 9.259, 23.866], [7.483, 5.754, 23.871], [6.995, 9.434, 18.521], [6.04, 9.258, 22.344], [3.643, 5.474, 16.612], [5.788, 2.377, 20.224], [2.233, 2.258, 23.877], [9.504, 7.527, 19.752], [9.594, 0.592, 19.788], [5.605, 3.978, 18.147], [2.234, 9.259, 23.876], [0.503, 9.269, 20.172], [3.378, 7.508, 23.453], [7.155, 0.508, 22.05], [4.626, 4.016, 21.866], [1.905, 0.508, 22.063], [3.188, 5.762, 19.882], [0.793, 2.258, 22.345], [0.514, 2.257, 20.188], [7.072, 5.718, 18.504], [5.371, 7.308, 18.032], [9.925, 9.254, 23.816], [8.629, 7.505, 23.443], [9.618, 3.971, 19.74], [7.482, 2.256, 23.865], [4.254, 0.384, 19.773], [4.241, 7.457, 19.733], [0.792, 9.258, 22.345], [1.828, 5.576, 18.148], [7.156, 4.008, 22.051], [2.829, 0.385, 18.278], [6.562, 5.908, 13.09], [3.124, 9.139, 19.954], [7.152, 7.506, 22.058], [3.378, 4.008, 23.453], [9.924, 5.756, 23.813], [8.628, 4.006, 23.441], [0.488, 5.857, 19.856], [7.691, 7.544, 18.915], [4.675, 5.759, 23.828], [8.478, 9.472, 19.983], [2.232, 5.759, 23.873], [4.298, 4.005, 19.811], [0.883, 5.356, 16.169], [8.141, 3.85, 18.062], [4.677, 9.261, 23.822], [6.038, 5.756, 22.349], [3.267, 2.174, 20.004], [1.462, 3.274, 13.129], [0.294, 0.563, 18.106], [4.71, 6.984, 16.343], [4.956, 4.226, 16.349], [8.465, 5.586, 20.003], [8.171, 0.345, 11.561], [5.67, 0.584, 18.323], [2.398, 8.786, 13.276], [7.364, 8.884, 16.726], [8.055, 7.241, 14.645], [1.466, 1.752, 14.029], [9.582, 0.693, 16.602], [2.631, 6.311, 14.114], [9.564, 2.314, 15.882], [4.487, 7.368, 12.456], [0.775, 9.294, 14.284], [5.752, 2.759, 15.686], [4.773, 2.971, 12.688], [9.005, 7.872, 16.241], [9.483, 4.215, 16.361], [5.283, 1.72, 14.085]]}, "structure_after_r2SCAN": {"cell_angstrom": [10.5, 10.5, 29.0], "elements": "Si Si O O Si O Si O Si Si O O O O O O Si O O Si O O Si O O O O O Si O O O O Si O O Si Si O O Si O Si Si O O Si Si O O O O O O Si O O O O O O O Si O O Si O Si Si O O Si O O O Hf Hf O Hf Hf O Hf Hf O O O O O O Hf O O O O O O O O O Hf Hf O O O Hf Hf O O O Hf O O O O Hf O Hf O O Hf Hf O Hf Hf Hf Hf O O O O O Hf O Hf O O O O O Hf O O O Hf O Ga O Ga Ga O O O O O O O Ga O O O Sn O O Sn Sn Sn", "tags": "1010111100011110001000011011000000011001111000111010100111000110000100011122122211121221221112212221211211121222212111221211212111222211212111221111111111111111111111", "positions_angstrom": [[1.478, 6.114, 14.56], [3.743, 7.962, 6.163], [10.096, 9.933, 15.461], [6.683, 7.696, 8.058], [7.668, 6.022, 14.441], [1.0, 10.175, 8.787], [6.92, 10.087, 11.816], [2.717, 5.617, 9.205], [7.82, 4.75, 7.216], [2.595, 2.684, 7.492], [5.491, 1.182, 6.329], [0.988, 4.695, 13.865], [4.63, 8.273, 14.891], [2.152, 10.148, 15.915], [5.922, 10.084, 10.534], [7.615, 5.301, 8.734], [2.109, 6.927, 8.472], [10.08, 1.79, 8.329], [6.288, 6.652, 10.509], [6.416, 6.373, 8.942], [4.412, 10.348, 8.291], [3.906, 3.559, 7.811], [4.159, 0.345, 6.755], [7.174, 8.522, 12.135], [6.334, 0.276, 13.157], [9.396, 4.462, 7.052], [2.399, 3.084, 11.744], [4.202, 1.472, 10.517], [6.806, 7.455, 6.446], [1.114, 6.364, 7.34], [6.284, 1.548, 8.826], [2.072, 2.208, 8.928], [2.573, 7.153, 5.311], [4.028, 4.717, 8.932], [5.128, 5.672, 8.279], [9.183, 6.238, 16.95], [0.126, 8.84, 9.184], [6.64, 1.864, 7.26], [7.368, 5.939, 6.19], [2.997, 7.707, 17.851], [2.76, 1.12, 15.432], [0.628, 7.562, 14.611], [9.81, 10.515, 11.424], [9.496, 8.738, 6.518], [3.752, 9.564, 5.863], [1.523, 3.654, 6.819], [3.945, 2.871, 11.311], [0.792, 1.234, 9.241], [4.452, 4.07, 10.347], [0.493, 5.216, 5.123], [8.631, 4.744, 14.639], [6.892, 3.44, 6.983], [2.5, 2.428, 16.305], [9.544, 8.254, 8.079], [1.056, 6.641, 5.748], [1.255, 7.746, 9.542], [9.806, 9.181, 10.507], [0.25, 1.193, 10.769], [3.296, 7.754, 7.727], [2.926, 1.389, 6.602], [8.011, 1.134, 6.863], [10.356, 10.177, 12.862], [3.758, 7.873, 13.59], [10.473, 7.84, 5.566], [5.292, 7.533, 5.83], [9.605, 1.288, 6.835], [10.063, 10.273, 6.453], [5.173, 0.606, 9.54], [0.107, 3.94, 6.115], [7.954, 8.522, 5.976], [10.096, 2.412, 5.726], [6.268, 7.181, 12.025], [10.74, 8.306, 17.725], [4.284, 0.835, 15.079], [2.294, 4.212, 21.851], [9.014, 0.711, 23.233], [7.28, 2.452, 18.377], [5.012, 7.717, 21.658], [3.767, 0.713, 23.243], [6.428, 2.463, 22.132], [6.145, 5.911, 19.954], [2.028, 9.469, 18.163], [2.19, 2.4, 18.316], [10.264, 4.216, 21.647], [8.794, 2.456, 19.798], [10.263, 0.714, 21.651], [5.063, 2.467, 23.609], [6.035, 9.395, 19.967], [5.013, 0.717, 21.655], [1.18, 5.963, 22.133], [3.217, 4.113, 18.192], [6.566, 5.932, 15.767], [0.653, 4.035, 17.909], [10.262, 7.715, 21.648], [2.293, 7.715, 21.853], [8.595, 0.905, 17.783], [10.311, 2.466, 23.607], [7.871, 9.464, 23.657], [7.87, 5.959, 23.662], [7.373, 9.62, 18.29], [6.428, 9.463, 22.135], [4.039, 5.64, 16.416], [6.168, 2.572, 20.023], [2.62, 2.464, 23.668], [9.902, 7.736, 19.538], [9.986, 0.777, 19.589], [5.975, 4.154, 17.954], [2.621, 9.464, 23.667], [0.889, 9.491, 19.939], [3.765, 7.714, 23.244], [7.542, 0.713, 21.841], [5.013, 4.221, 21.657], [2.293, 0.714, 21.854], [3.589, 5.978, 19.704], [1.18, 2.463, 22.136], [0.89, 2.457, 20.008], [7.454, 5.946, 18.266], [5.773, 7.566, 17.844], [10.312, 9.46, 23.607], [9.016, 7.71, 23.234], [9.97, 4.158, 19.547], [7.869, 2.461, 23.656], [4.643, 0.601, 19.573], [4.63, 7.687, 19.541], [1.179, 9.463, 22.136], [2.214, 5.808, 18.02], [7.543, 4.214, 21.842], [3.222, 0.636, 18.097], [6.781, 6.029, 13.069], [3.509, 9.359, 19.721], [7.539, 7.711, 21.849], [3.765, 4.213, 23.244], [10.312, 5.961, 23.604], [9.016, 4.211, 23.232], [0.886, 6.056, 19.695], [8.086, 7.748, 18.729], [5.062, 5.964, 23.619], [8.844, 9.686, 19.755], [2.62, 5.964, 23.664], [4.683, 4.216, 19.613], [1.253, 5.668, 16.126], [8.513, 4.038, 17.828], [5.064, 9.466, 23.613], [6.426, 5.961, 22.14], [3.649, 2.393, 19.842], [1.643, 3.088, 13.344], [0.668, 0.808, 17.909], [5.042, 7.181, 16.204], [5.372, 4.425, 16.165], [8.854, 5.782, 19.772], [8.255, 0.445, 11.476], [6.053, 0.782, 18.124], [2.732, 9.048, 13.17], [7.809, 9.07, 16.518], [8.431, 7.414, 14.458], [1.85, 1.4, 14.053], [9.939, 0.966, 16.435], [2.907, 6.501, 13.944], [10.024, 2.542, 15.616], [4.719, 7.53, 12.348], [1.137, 9.578, 14.161], [6.174, 2.97, 15.476], [4.809, 2.96, 12.695], [9.441, 8.057, 16.017], [9.88, 4.423, 16.185], [5.576, 1.792, 14.031]]}, "run_times": ["melt and quench of 2 cells with the learned potential PET-MAD, 64 runs (166 atoms): 2,485 to 5,979 s each on 4 vCPUs (AMD EPYC, Intel Xeon).", "r²SCAN relaxation, 128 runs (166 atoms): 150 to 1,558 s each on 16 vCPUs (AMD EPYC, Intel Xeon).", "HSE06 single point, 4 runs (166 atoms): 434 to 637 s each on 16 vCPUs (AMD EPYC)."]}